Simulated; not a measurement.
{"formula": "CsMn2F6", "space_group": "Imma", "property": "magnetic ground state among collinear orders", "method": {"name": "r²SCAN+U (U = 1.7 eV on Mn)", "program": "dft", "known_error": "On oxides and halides with a U in our tests, it told rightly whether a magnet has a net moment or is an antiferromagnet in 158 of 184, missed measured ordered moments by 0.3 μB on average, and gave an order to 10 of 11 that really have none. Its competing phases and elements may have used any of our builds. Put on one zero, their energies agreed within 0.13 meV per atom in nine of ten, but about one magnetic run in fifty ended in another state."}, "notes": ["The moments are spins alone, and a site's is that within a sphere whose radius is about 0.4 of its atom's shortest bond.", "A label such as Mn1 counts that element's sites, in the structure's order.", "In our tests on five chlorides and bromides, the gap in r²SCAN with a U was up to 1.5 eV too narrow. We have tested no fluoride, whose gap may be several eV too narrow."], "caution": "Some of these results are doubtful; see the notes after them.", "structure": {"cell": {"a": 7.408, "b": 7.728, "c": 10.421}, "sites": [["Cs", "4e", 0, 0.25, 0.6274], ["Mn", "4a", 0, 0, 0], ["Mn", "4c", 0.25, 0.25, 0.25], ["F", "4e", 0, 0.25, 0.3289], ["F", "4e", 0, 0.25, 0.9243], ["F", "16j", 0.183, 0.055, 0.1213]], "relaxed_in": "r²SCAN+U (U = 1.7 eV on Mn)", "starting_structure": "a guess, made by putting other elements into another crystal's structure, and relaxing or resizing it with learned potentials"}, "values": {"magnetic_order": "ferromagnetic", "kind_of_order_is_decided_in_this_method": true, "net_moment_μB_per_formula_unit": 9.0, "magnetisation_T": 0.7, "site_moments_μB": {"Mn1": 3.52, "Mn2": 4.08, "F1": 0.05, "F2": 0.1}, "list_of_orders": [{"order": "parallel spins", "energy_meV_per_magnetic_atom": 0}, {"order": "spins opposed in none of the Mn2–Mn2 pairs at 3.70 Å, 1/4 of the Mn1–Mn2 pairs at 3.73 Å, half of the Mn1–Mn1 pairs at 3.86 Å and half at 6.39 Å", "energy_meV_per_magnetic_atom": 12.5}, {"order": "spins opposed in half of the Mn2–Mn2 pairs at 3.70 Å, 1/4 of the Mn1–Mn2 pairs at 3.73 Å, half of the Mn1–Mn1 pairs at 3.86 Å and half at 6.39 Å", "energy_meV_per_magnetic_atom": 14.6}, {"order": "spins opposed in all of the Mn2–Mn2 pairs at 3.70 Å, half of the Mn1–Mn2 pairs at 3.73 Å, all of the Mn1–Mn1 pairs at 3.86 Å and none at 6.39 Å", "energy_meV_per_magnetic_atom": 32}]}, "ground_state": {"method": "r²SCAN+U", "program": "dft", "energy_above_hull_meV_per_atom": 0}, "notes_on_the_results": {"notes": ["By their coarse meshes of k-points, the list's energies can be several meV off.", "This is the lowest state found from 12 collinear starts. The list's distances and energies, per Mn, are from rougher runs with fewer k-points, on the structure relaxed from parallel spins. With the two compared states relaxed and with the full k-points, the best other state lies 8.6 meV per Mn higher. The list leaves out further states, from +25 up.", "The electrons with a U may settle in several states, and this is the lowest that a search found in this cell."]}}